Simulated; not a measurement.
{"formula": "Zr3NiN", "space_group": "Cmcm", "property": "relaxed structure and formation energy", "method": {"name": "r²SCAN", "program": "dft", "known_error": "On compounds other than oxides and halides in our tests, it missed measured formation enthalpies by 0.06 eV per atom and volumes by 1.6% on average. Its competing phases and elements may have used any of our builds. Put on one zero, their energies agreed within 0.13 meV per atom in nine of ten, but about one magnetic run in fifty ended in another state."}, "notes": ["A learned potential took the relaxation's first steps, and DFT finished it. No distortion of lower symmetry was looked for, except any that an order of spins or orbitals brings, so the crystal may be unstable against one.", "The hull is built from a list of measured and predicted phases of these elements, in the same method. Most of those were relaxed by a learned potential and then loosely by DFT, which in a few left the potential's cell as it was.", "In our tests the cohesive energies of 22 transition metals missed by 0.4 eV per atom on average, and a compound carries its elements' errors in proportion.", "The states at the Fermi level are averaged over about 0.1 eV.", "A label such as Zr1 counts that element's sites, in the structure's order.", "The formation energy is relative to ω-Zr (lower in r²SCAN than its usual form), ferromagnetic fcc Ni and N₂ molecules.", "Our list of phases has no other structure of this formula, so none was compared."], "values": {"formation_energy_eV_per_atom": -1.049, "energy_above_hull_meV_per_atom": 0, "cohesive_energy_eV_per_atom": 6.35, "band_gap_eV": 0.0, "states_at_fermi_level_per_eV_per_atom": 0.47, "unenhanced_sommerfeld_coefficient_mJ_per_K2_per_mol_of_atoms": 1.11, "density_g_per_cm3": 7.12, "volume_Å3_per_atom": 16.15, "magnetic_order": "none", "dimensions_of_bonding": 3, "is_polar": false, "nearest_neighbours_Å": {"Zr–N": 2.27, "Zr–Ni": 2.65}, "neighbours": {"Zr1": "2 N at 2.31 Å (144° apart), 2 Ni at 2.65 Å and 10 Zr (4 at 3.20, 4 at 3.29 and 2 at 3.31 Å)", "Zr2": "2 N at 2.27 Å (93° apart), 3 Ni (2 at 2.68 and 1 at 3.05 Å) and 10 Zr at 3.11 to 3.32 Å", "Ni": "8 Zr (2 at 2.65, 4 at 2.68 and 2 at 3.05 Å)", "N": "6 Zr (4 at 2.27 and 2 at 2.31 Å) [NZr₆ octahedron, angles 87 to 93°]"}, "shortest_distances_of_other_pairs_Å": {"Ni–Ni": 3.31}, "lowest_mixture_of_other_formulas": [{"formula": "Zr4NiN2", "space_group": "Cmcm", "share_of_atoms": 0.56, "formation_energy_eV_per_atom": -1.306, "structure_is_from": "Alexandria"}, {"formula": "Zr6Ni2N", "space_group": "C2/m", "share_of_atoms": 0.36, "formation_energy_eV_per_atom": -0.673, "structure_is_from": "Alexandria"}, {"formula": "ZrNi", "space_group": "Cmcm", "share_of_atoms": 0.08, "formation_energy_eV_per_atom": -0.456, "structure_is_from": "the Materials Project"}], "energy_above_that_mixture_meV_per_atom": -39}, "structure": {"cell": {"a": 3.309, "b": 11.093, "c": 8.8}, "sites": [["Zr", "4c", 0, 0.0648, 0.25], ["Zr", "8f", 0, 0.3684, 0.0616], ["Ni", "4c", 0, 0.7511, 0.25], ["N", "4a", 0, 0, 0]], "relaxed_in": "r²SCAN", "before_relaxation": {"source": "a calculated one from the Alexandria database", "space_group": "Cmcm", "cell": {"a": 3.33, "b": 11.127, "c": 8.838}, "sites": [["Zr", "4c", 0, 0.0634, 0.25], ["Zr", "8f", 0, 0.3682, 0.0604], ["Ni", "4c", 0, 0.7507, 0.25], ["N", "4a", 0, 0, 0]]}}, "notes_on_the_results": {"notes": ["The relaxed crystal is itself among the listed phases, one from Alexandria.", "No lower state came from starting with parallel or opposed spins."]}, "run_times": {"relaxation_and_ground_state": ["The learned potential PET-OMat, first guess at the structure, which DFT may not use (10 atoms): 12 s on 4 vCPUs (AMD EPYC).", "r²SCAN single point, 7 runs (10 atoms): from 11 s (192 k-points, light settings) to 27 s (192 k-points, spin-polarised, light settings) on 4 vCPUs (AMD EPYC), summing to 2.1 min.", "r²SCAN single point, 4 runs (20 atoms, 96 k-points, spin-polarised, light settings): 13 to 24 s each on 16 vCPUs (AMD EPYC), summing to 75 s.", "r²SCAN relaxation (10 atoms, 288 k-points, 5 steps): 11 s on 16 vCPUs (AMD EPYC).", "r²SCAN single point with band energies (10 atoms, 288 k-points, bands at 238 k-points): 10 s on 16 vCPUs (AMD EPYC).", "Together these used 35 vCPU-minutes."]}}